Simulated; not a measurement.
{"formula": "LaGaZrO5", "space_group": "C2/c", "property": "band gap under pressure", "method": {"name": "r²SCAN, from cells of slightly less and more volume with the shape and atoms relaxed, at 0 K", "program": "dft", "known_error": "In our tests of r²SCAN on nine mostly stiff crystals without moments, the gap's dE/d ln V was on average 1.0 eV from the measured one and its dE/dP 7 meV per GPa, though a soft crystal's error per GPa can be many times that."}, "notes": ["The remaining notes are on the crystal's structure and ground state.", "The gap in r²SCAN is typically 20 to 30% too narrow, by our tests."], "caution": "Some of these results are doubtful; see the notes after them.", "values": {"gap_slope_with_pressure_meV_per_GPa": 53.8, "gap_slope_with_log_volume_eV": -5.87, "least_direct_gap_slope_with_log_volume_eV": null, "hydrostatic_bulk_modulus_GPa": 109}, "structure": {"cell": {"a": 6.886, "b": 9.394, "c": 7.479, "beta": 112.22}, "sites": [["La", "4e", 0, 0.3339, 0.25], ["Ga", "4e", 0, 0.6803, 0.25], ["Zr", "4a", 0, 0, 0], ["O", "4e", 0, 0.0851, 0.25], ["O", "8f", 0.111, 0.2068, 0.6109], ["O", "8f", 0.1817, 0.4455, 0.9234]], "relaxed_in": "r²SCAN", "starting_structure": "a calculated one from the Alexandria database"}, "ground_state": {"method": "r²SCAN", "program": "dft", "energy_above_hull_meV_per_atom": 33, "band_gap_eV": 4.8, "magnetic_order": "none"}, "notes_on_the_results": {"notes": ["With 2% less and more volume (steps of 0.02 in ln V), and the shape and atoms relaxed, the pressure changes by +2.29 and −2.08 GPa, which is a bulk modulus of 109 GPa. Each 1% of volume changes a by 0.58%, b by 0.12% and c by 0.50%, and the angles too.", "The r²SCAN gap changes by +114 meV when squeezed and by −120 meV when stretched, so dE/d ln V is −5.87 eV and dE/dP is 53.8 meV per GPa.", "The least direct gap changes by +64 meV when squeezed and by −81 meV when stretched. Those make no single slope. The squeezed side alone gives a dE/d ln V of −3.22 eV and the stretched side −4.05, and neither counts as a result.", "Its elastic constants didn't settle whether the structure is mechanically stable, and these results are for it with its symmetry kept."]}, "run_times": {"this_property": ["r²SCAN relaxation in a fixed cell, 7 runs (16 atoms, 180 k-points): from 11 s (1 step) to 26 s (4 steps) on 16 vCPUs (AMD EPYC), summing to 2.4 min.", "r²SCAN single point with band energies, 3 runs (16 atoms, 45 k-points): from 7 s (bands at 59 k-points) to 9 s (bands at 60 k-points) on 16 vCPUs (AMD EPYC), summing to 24 s.", "Together these used 45 vCPU-minutes."]}}